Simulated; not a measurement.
{"formula": "CrMn3Ga2C2", "space_group": "P3m1", "property": "electric field gradients and quadrupole couplings", "method": {"name": "r²SCAN", "program": "dft", "known_error": "In our tests on 74 crystals, none a known magnet or with a U, 83 quadrupole couplings lay typically 10% from the measured ones, but small ones can be far off, and in four salts with nearly degenerate d orbitals Fe's Mössbauer splittings were mostly 1.6 to 3 times too large."}, "notes": ["The gradients are for atoms at rest. Vzz is the tensor's principal value of largest size. A coupling is the size of eQVzz/h, for the isotope's tabulated quadrupole moment Q (Stone, IAEA, INDC(NDS)-0833, 2021). A site's number counts its element's sites in the structure's order.", "The gradients are those of the magnetic state, whose order, uneven filling of the orbitals or slight distortion can give a site a gradient or an asymmetry that the structure's symmetry forbids. Where it makes a site's atoms differ, the largest is given. An NQR line leaves out the hyperfine field of that order, which would split it.", "The remaining notes are on the crystal's structure and ground state.", "r²SCAN puts the magnetic metals Cr, Fe and Co too low in energy beside many of their compounds, so one that has been made can seem unstable, most of all where that element is among its competing phases.", "r²SCAN can give a metal moments that are too large, or that the real one lacks, and can choose the wrong order."], "structure": {"cell": {"a": 2.904, "c": 12.531}, "sites": [["Cr", "1a", 0, 0, 0], ["Mn", "1a", 0, 0, 0.3288], ["Mn", "1b", "1/3", "2/3", 0.4989], ["Mn", "1b", "1/3", "2/3", 0.827], ["Ga", "1a", 0, 0, 0.6632], ["Ga", "1b", "1/3", "2/3", 0.1638], ["C", "1c", "2/3", "1/3", 0.4132], ["C", "1c", "2/3", "1/3", 0.9156]], "relaxed_in": "r²SCAN", "starting_structure": "a calculated one from the Open Quantum Materials Database"}, "values": {"sites": {"Cr": {"Vzz_1e21_V_per_m2": 3.82, "asymmetry": 0.0, "isotope": "53Cr", "quadrupole_coupling_size_MHz": 13.9, "highest_NQR_line_MHz": 6.93}, "Mn1": {"Vzz_1e21_V_per_m2": -0.9, "asymmetry": 0.0, "isotope": "55Mn", "quadrupole_coupling_size_MHz": 7.14, "highest_NQR_line_MHz": 2.14}, "Mn2": {"Vzz_1e21_V_per_m2": -1.14, "asymmetry": 0.0, "isotope": "55Mn", "quadrupole_coupling_size_MHz": 9.13, "highest_NQR_line_MHz": 2.74}, "Mn3": {"Vzz_1e21_V_per_m2": -0.26, "asymmetry": 0.0, "isotope": "55Mn", "quadrupole_coupling_size_MHz": 2.07, "highest_NQR_line_MHz": 0.62}, "Ga1": {"Vzz_1e21_V_per_m2": -9.88, "asymmetry": 0.0, "Vzz_axis": "along c", "isotope": "69Ga", "quadrupole_coupling_size_MHz": 40.9, "highest_NQR_line_MHz": 20.4}, "Ga2": {"Vzz_1e21_V_per_m2": -13.0, "asymmetry": 0.0, "Vzz_axis": "along c", "isotope": "69Ga", "quadrupole_coupling_size_MHz": 53.6, "highest_NQR_line_MHz": 26.8}, "C1": {"Vzz_1e21_V_per_m2": 0.47, "asymmetry": 0.0}, "C2": {"Vzz_1e21_V_per_m2": 0.53, "asymmetry": 0.0}}}, "ground_state": {"method": "r²SCAN", "program": "dft", "energy_above_hull_meV_per_atom": 7, "magnetic_order": "antiferromagnetic"}, "notes_on_the_results": {"notes": ["By Löwdin's projections, Ga1's p orbital along the axis of Vzz holds 1.02 electrons, and the two across it 0.71 each on average; Ga2's p orbital along the axis of Vzz holds 1.02 electrons, and the two across it 0.66 each on average. These counts move charge from anions to cations, so they compare only between sites with like neighbours, and to about 0.03 electron. In our tests such counts followed large changes of a gradient, but not always those of about 10%.", "At Cr, Mn1, Mn2, Mn3, C1 and C2, a coarser mesh of k-points may change the gradient by up to a quarter, or by 0.04 × 10²¹ V/m² where it is small."]}, "run_times": {"this_property": ["r²SCAN single point with electric field gradients, 2 runs (16 atoms, spin-polarised): 39 s (578 k-points) and 77 s (1,152 k-points) on 16 vCPUs (AMD EPYC).", "r²SCAN single point (16 atoms, 578 k-points, spin-polarised): 26 s on 16 vCPUs (AMD EPYC).", "Together these used 38 vCPU-minutes."]}}